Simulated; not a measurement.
{"series": "Ions by the loss of OH from M(OH)(hfac), in the gas", "what_changes": "the central atom, M", "about": "These values are gathered from the members' own records, and the series may have further members that aren't given here. A pair of members is compared in the methods that have both. The methods disagree on it if two put it in opposite orders, each by more than any stated margin, and it's otherwise too close to tell if one is within that margin. Signs are counted likewise. A percentage is null where the mean size is within the margin. Agreement between methods doesn't show that they're right.", "quantities": [{"quantity": "the threshold at 0 K of dissociative attachment, with the electron on what is lost, in eV", "methods_and_checks": ["A threshold is the least energy that an electron has to bring for the parts at rest, with no barrier or resonance calculated, and a negative one means that the step gives out energy. Single points in PySCF, in a triple-zeta basis with diffuse functions (quadruple zeta for CCSD(T)), on ωB97X-D3(BJ) structures, with a shared spin–orbit shift and, unless the value is vertical, zero-point energy. A member may never have been made. Each ion has the lowest form that any start reached. Other isomers weren't searched for, and may lie lower. Thresholds of attachment aren't checked against measurements."], "members": [{"member": "e⁻ + Mg(OH)(hfac) → Mg(hfac) + OH⁻", "ωB97M-V": 3.18, "PBE0-D3(BJ)": 3.0, "r²SCAN-D4": 3.03, "B2GP-PLYP-D3(BJ)": 3.06}, {"member": "e⁻ + Mn(OH)(hfac) → Mn(hfac) + OH⁻", "ωB97M-V": 2.68, "PBE0-D3(BJ)": 2.61, "r²SCAN-D4": 2.59, "B2GP-PLYP-D3(BJ)": 2.57}, {"member": "e⁻ + Ni(OH)(hfac) → Ni(hfac) + OH⁻", "ωB97M-V": 1.66, "PBE0-D3(BJ)": 1.76, "r²SCAN-D4": 1.93, "B2GP-PLYP-D3(BJ)": 1.14}, {"member": "e⁻ + Pd(OH)(hfac) → Pd(hfac) + OH⁻", "ωB97M-V": 0.53, "PBE0-D3(BJ)": 0.71, "r²SCAN-D4": 0.98, "B2GP-PLYP-D3(BJ)": 0.57}, {"member": "e⁻ + Pt(OH)(hfac) → Pt(hfac) + OH⁻", "ωB97M-V": 1.67, "PBE0-D3(BJ)": 1.85, "r²SCAN-D4": 2.05, "B2GP-PLYP-D3(BJ)": 1.71}, {"member": "e⁻ + Zn(OH)(hfac) → Zn(hfac) + OH⁻", "ωB97M-V": 2.4, "PBE0-D3(BJ)": 2.38, "r²SCAN-D4": 2.37, "B2GP-PLYP-D3(BJ)": 2.35}, {"member": "e⁻ + Ge(OH)(hfac) → Ge(hfac) + OH⁻", "ωB97M-V": 2.1, "PBE0-D3(BJ)": 2.06, "r²SCAN-D4": 2.1, "B2GP-PLYP-D3(BJ)": 2.12}], "agreement": {"margin": 0.05, "all methods": {"on_each_member's_sign": {"agree": 7, "disagree": 0}, "on_each_pair's_order": {"agree": 19, "disagree": 0, "too_close_to_tell": 2}}, "PBE0-D3(BJ) against ωB97M-V": {"on_each_member's_sign": {"agree": 7, "disagree": 0}, "on_each_pair's_order": {"agree": 20, "disagree": 0, "too_close_to_tell": 1}, "mean_difference": 0.0214, "mean_absolute_difference_as_percent_of_the_mean_size": 5.4, "mean_absolute_difference_in_changes_between_members_as_percent_of_their_mean_size": 16.0}, "r²SCAN-D4 against ωB97M-V": {"on_each_member's_sign": {"agree": 7, "disagree": 0}, "on_each_pair's_order": {"agree": 19, "disagree": 0, "too_close_to_tell": 2}, "mean_difference": 0.119, "mean_absolute_difference_as_percent_of_the_mean_size": 9.6, "mean_absolute_difference_in_changes_between_members_as_percent_of_their_mean_size": 28.4}, "B2GP-PLYP-D3(BJ) against ωB97M-V": {"on_each_member's_sign": {"agree": 7, "disagree": 0}, "on_each_pair's_order": {"agree": 20, "disagree": 0, "too_close_to_tell": 1}, "mean_difference": -0.1, "mean_absolute_difference_as_percent_of_the_mean_size": 6.3, "mean_absolute_difference_in_changes_between_members_as_percent_of_their_mean_size": 19.9}}}, {"quantity": "the threshold at 0 K of dissociative ionisation, in eV", "methods_and_checks": ["A threshold is the least energy that an electron has to bring for the parts at rest, with no barrier or resonance calculated, and a negative one means that the step gives out energy. Single points in PySCF, in a triple-zeta basis with diffuse functions (quadruple zeta for CCSD(T)), on ωB97X-D3(BJ) structures, with a shared spin–orbit shift and, unless the value is vertical, zero-point energy. A member may never have been made. Each ion has the lowest form that any start reached. Other isomers weren't searched for, and may lie lower. The check that follows covers only the members that are marked as within it. On 16 measured thresholds of dissociative ionisation (of halomethanes, three hydrides and three carbonyls), ωB97M-V is off by a mean of 0.25 eV (2.1%), which passes the limit of 3% that was set beforehand, as do its trends."], "members": [{"member": "e⁻ + Mg(OH)(hfac) → Mg(hfac)⁺ + OH + 2 e⁻", "ωB97M-V": 11.52, "PBE0-D3(BJ)": 11.42, "r²SCAN-D4": 11.45, "B2GP-PLYP-D3(BJ)": 11.58}, {"member": "e⁻ + Mn(OH)(hfac) → Mn(hfac)⁺ + OH + 2 e⁻", "ωB97M-V": 11.38, "PBE0-D3(BJ)": 11.28, "r²SCAN-D4": 11.4, "B2GP-PLYP-D3(BJ)": 11.39}, {"member": "e⁻ + Ni(OH)(hfac) → Ni(hfac)⁺ + OH + 2 e⁻", "ωB97M-V": 11.71, "PBE0-D3(BJ)": 11.6, "r²SCAN-D4": 11.75, "B2GP-PLYP-D3(BJ)": 11.71}, {"member": "e⁻ + Pd(OH)(hfac) → Pd(hfac)⁺ + OH + 2 e⁻", "ωB97M-V": 11.13, "PBE0-D3(BJ)": 10.98, "r²SCAN-D4": 11.0, "B2GP-PLYP-D3(BJ)": 11.13}, {"member": "e⁻ + Pt(OH)(hfac) → Pt(hfac)⁺ + OH + 2 e⁻", "ωB97M-V": 11.59, "PBE0-D3(BJ)": 11.51, "r²SCAN-D4": 11.6, "B2GP-PLYP-D3(BJ)": 11.63}, {"member": "e⁻ + Zn(OH)(hfac) → Zn(hfac)⁺ + OH + 2 e⁻", "ωB97M-V": 11.92, "PBE0-D3(BJ)": 11.83, "r²SCAN-D4": 11.96, "B2GP-PLYP-D3(BJ)": 11.94}, {"member": "e⁻ + Ge(OH)(hfac) → Ge(hfac)⁺ + OH + 2 e⁻", "ωB97M-V": 10.87, "PBE0-D3(BJ)": 10.79, "r²SCAN-D4": 10.93, "B2GP-PLYP-D3(BJ)": 10.89}], "agreement": {"margin": 0.05, "all methods": {"on_each_member's_sign": {"agree": 7, "disagree": 0}, "on_each_pair's_order": {"agree": 19, "disagree": 0, "too_close_to_tell": 2}}, "PBE0-D3(BJ) against ωB97M-V": {"on_each_member's_sign": {"agree": 7, "disagree": 0}, "on_each_pair's_order": {"agree": 21, "disagree": 0}, "mean_difference": -0.101, "mean_absolute_difference_as_percent_of_the_mean_size": 0.9, "mean_absolute_difference_in_changes_between_members_as_percent_of_their_mean_size": 6.2}, "r²SCAN-D4 against ωB97M-V": {"on_each_member's_sign": {"agree": 7, "disagree": 0}, "on_each_pair's_order": {"agree": 20, "disagree": 0, "too_close_to_tell": 1}, "mean_difference": -0.00429, "mean_absolute_difference_as_percent_of_the_mean_size": 0.5, "mean_absolute_difference_in_changes_between_members_as_percent_of_their_mean_size": 18.1}, "B2GP-PLYP-D3(BJ) against ωB97M-V": {"on_each_member's_sign": {"agree": 7, "disagree": 0}, "on_each_pair's_order": {"agree": 20, "disagree": 0, "too_close_to_tell": 1}, "mean_difference": 0.0214, "mean_absolute_difference_as_percent_of_the_mean_size": 0.2, "mean_absolute_difference_in_changes_between_members_as_percent_of_their_mean_size": 6.0}}}, {"quantity": "the threshold at 0 K of dissociative attachment, with the electron on what remains, in eV", "methods_and_checks": ["A threshold is the least energy that an electron has to bring for the parts at rest, with no barrier or resonance calculated, and a negative one means that the step gives out energy. Single points in PySCF, in a triple-zeta basis with diffuse functions (quadruple zeta for CCSD(T)), on ωB97X-D3(BJ) structures, with a shared spin–orbit shift and, unless the value is vertical, zero-point energy. A member may never have been made. Each ion has the lowest form that any start reached. Other isomers weren't searched for, and may lie lower. Thresholds of attachment aren't checked against measurements."], "members": [{"member": "e⁻ + Mg(OH)(hfac) → Mg(hfac)⁻ + OH", "note": "The singlet of Mg(hfac)⁻ lies too close to its triplet to be sure of its spin.", "ωB97M-V": 3.13, "PBE0-D3(BJ)": 2.73, "r²SCAN-D4": 2.74, "B2GP-PLYP-D3(BJ)": 3.09}, {"member": "e⁻ + Mn(OH)(hfac) → Mn(hfac)⁻ + OH", "note": "In ωB97M-V, Mn(hfac)⁻ is a mixture of spins (⟨S²⟩ is 9.70, against 8.75 for a pure sextet), and no energy is corrected for that.", "ωB97M-V": 2.48, "PBE0-D3(BJ)": 2.2, "r²SCAN-D4": 2.09, "B2GP-PLYP-D3(BJ)": 2.53}, {"member": "e⁻ + Ni(OH)(hfac) → Ni(hfac)⁻ + OH", "note": "The double hybrid lies 0.66 eV outside the other functionals' range for this value. Either side may be wrong, as where one determinant describes a species badly. The singlet of Ni(hfac)⁻ lies too close to its triplet to be sure of its spin. Its own record has more doubts.", "ωB97M-V": 1.92, "PBE0-D3(BJ)": 1.85, "r²SCAN-D4": 1.9, "B2GP-PLYP-D3(BJ)": 2.58}, {"member": "e⁻ + Pd(OH)(hfac) → Pd(hfac)⁻ + OH", "ωB97M-V": 0.44, "PBE0-D3(BJ)": 0.58, "r²SCAN-D4": 0.89, "B2GP-PLYP-D3(BJ)": 0.37}, {"member": "e⁻ + Pt(OH)(hfac) → Pt(hfac)⁻ + OH", "note": "The singlet of Pt(hfac)⁻ lies too close to its triplet to be sure of its spin.", "ωB97M-V": 1.44, "PBE0-D3(BJ)": 1.42, "r²SCAN-D4": 1.44, "B2GP-PLYP-D3(BJ)": 1.38}, {"member": "e⁻ + Zn(OH)(hfac) → Zn(hfac)⁻ + OH", "ωB97M-V": 1.69, "PBE0-D3(BJ)": 1.63, "r²SCAN-D4": 1.73, "B2GP-PLYP-D3(BJ)": 1.72}, {"member": "e⁻ + Ge(OH)(hfac) → Ge(hfac)⁻ + OH", "note": "The methods disagree on the spin of Ge(hfac)⁻: the singlet is lower in B2GP-PLYP-D3(BJ), by up to 0.04 eV. The relaxed Ge(hfac)⁻ is taken as the triplet in every method.", "ωB97M-V": 2.26, "PBE0-D3(BJ)": 2.0, "r²SCAN-D4": 2.0, "B2GP-PLYP-D3(BJ)": 2.3}], "agreement": {"margin": 0.05, "all methods": {"on_each_member's_sign": {"agree": 7, "disagree": 0}, "on_each_pair's_order": {"agree": 19, "disagree": 1, "too_close_to_tell": 1}}, "PBE0-D3(BJ) against ωB97M-V": {"on_each_member's_sign": {"agree": 7, "disagree": 0}, "on_each_pair's_order": {"agree": 21, "disagree": 0}, "mean_difference": -0.136, "mean_absolute_difference_as_percent_of_the_mean_size": 9.2, "mean_absolute_difference_in_changes_between_members_as_percent_of_their_mean_size": 21.8}, "r²SCAN-D4 against ωB97M-V": {"on_each_member's_sign": {"agree": 7, "disagree": 0}, "on_each_pair's_order": {"agree": 21, "disagree": 0}, "mean_difference": -0.0814, "mean_absolute_difference_as_percent_of_the_mean_size": 11.6, "mean_absolute_difference_in_changes_between_members_as_percent_of_their_mean_size": 34.0}, "B2GP-PLYP-D3(BJ) against ωB97M-V": {"on_each_member's_sign": {"agree": 7, "disagree": 0}, "on_each_pair's_order": {"agree": 19, "disagree": 1, "too_close_to_tell": 1}, "mean_difference": 0.0871, "mean_absolute_difference_as_percent_of_the_mean_size": 7.1, "mean_absolute_difference_in_changes_between_members_as_percent_of_their_mean_size": 23.2}}}]}